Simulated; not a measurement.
{"formula": "SiAs2", "space_group": "Pa-3", "property": "relaxed structure and ground state", "method": {"name": "PBEsol", "program": "dft", "in_general": "The crystal is relaxed with density functional theory in a plane-wave PAW code, using PBEsol, a GGA functional, with spin. DFT starts from a learned potential's guess (PET-MAD or PET-OMat) where that lies near the starting structure, and from the starting structure too where the guess goes far. A few collinear magnetic orders are tried wherever a moment survives, and the relaxation keeps the starting symmetry unless such an order lowers it. All this is at 0 K, for perfectly ordered crystals, without zero-point energy, spin–orbit coupling, a Hubbard U or long-range dispersion forces."}, "structure": {"cell": {"a": 6.023}, "sites": [["Si", "4a", 0, 0, 0], ["As", "8c", 0.3839, 0.3839, 0.3839]], "relaxed_in": "PBEsol", "starting_structure": "a calculated one from the Materials Project", "before_relaxation": {"space_group": "Pa-3", "cell": {"a": 6.104}, "sites": [["Si", "4a", 0, 0, 0], ["As", "8c", 0.3843, 0.3843, 0.3843]]}}, "values": {"volume_Å3_per_atom": 18.21, "density_g_per_cm3": 5.41, "formation_energy_eV_per_atom": -0.014, "band_gap_eV": 0.0, "magnetic_order": "none"}, "notes_on_the_results": {"notes": ["Relaxed SiAs₂: space group Pa-3, 12 atoms in the primitive cell, 18.21 Å³ per atom, 5.41 g/cm³", "Neighbours: Si has 6 As at 2.51 Å [SiAs₆ octahedron, angles 86 to 94°]. As has 1 As at 2.42 Å and 3 Si at 2.51 Å.", "Formation energy: −0.014 eV per atom, from Si (space group Fd-3m) and grey As (space group R-3m).", "Magnetism: no moments survive from a start with parallel spins.", "Band gap (PBEsol): none, so it is a metal. Its electrons could fill whole bands, but these overlap the next by at least 0.99 eV. The density of states at the Fermi level, averaged over about 0.1 eV, is 0.17 per eV per atom."]}, "run_times": {"this_calculation": ["PBEsol single point, 4 runs (12 atoms): from 5 s (54 k-points, spin-polarised) to 9 s (128 k-points, spin-polarised, light settings) on 4 vCPUs, summing to 27 s.", "PBEsol relaxation (12 atoms, 250 k-points, 5 steps): 10 s on 4 vCPUs (AMD EPYC).", "PBEsol single point with band energies (12 atoms, 250 k-points, bands at 69 k-points): 20 s on 4 vCPUs (Intel Xeon).", "Together these used 3.8 vCPU-minutes."]}}